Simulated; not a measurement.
{"formula": "Ba3Tm4O9", "space_group": "R32", "property": "relaxed structure and formation energy", "method": {"name": "r²SCAN", "program": "our DFT code", "known_error": "On compounds of trivalent lanthanides with 4f in the core in our tests, it missed measured volumes by 1.5% and five formation enthalpies by 0.1 eV per atom on average. Its competing phases and elements may have used one too. Put on one zero, their energies agreed within 0.13 meV per atom in nine of ten, but about one magnetic run in fifty ended in another state."}, "notes": ["The hull is built from a list of measured and predicted phases of these elements, in the same method. Most of those were relaxed by a learned potential and then loosely by DFT, which in a few left the potential's cell as it was.", "A label such as Ba1 counts that element's sites, in the structure's order.", "The formation energy is relative to bcc Ba, hcp Tm (taken without spin, though weak 5d moments would lower that metal by about 25 meV per atom in r²SCAN with 4f frozen) and O₂ molecules.", "A real form can lie above another if it is made at high pressure or temperature. DFT can also misrank two forms, as r²SCAN puts rutile above anatase, and hcp Co above bcc.", "Tm is calculated as trivalent, with its 4f electrons held in the core, so their moment and levels are left out. Its PAW file is pslibrary's, regenerated with an added f projector that was set by agreement with VASP.", "Holding 4f in the core leaves false steps in formation energy from one lanthanide to the next. In our tests against measurement, and relative to La₂O₃, the sesquioxides in plain r²SCAN are bound too weakly by 0.4 eV for each Pr, 0.25 for Nd and 0.1 for Sm, and too strongly by up to 0.1 for Tb to Er and 0.2 for Tm. Gd's and Lu's, with 4f in the valence, are 0.15 and 0.2 too weak on that scale. The steps are smaller in alloys. The energy above the hull mostly cancels these steps. A frozen 4f shell overstates the lanthanides' contraction. In our r²SCAN tests against measured cells, insulators' volumes were typically 2% too large with Pr or Nd and 1 to 2% too small with Dy to Tm, against 0.5% too large with Y, La or Lu. Tm's empty 4f level may really lie below the conduction band, and narrow the gap.", "The gap in r²SCAN is usually too narrow, unless a real 4f level lies inside it."], "values": {"formation_energy_eV_per_atom": -3.564, "energy_above_hull_meV_per_atom": 10, "band_gap_eV": 3.89, "gap_is_direct": true, "least_direct_gap_eV": 3.89, "density_g_per_cm3": 7.85, "volume_Å3_per_atom": 16.28, "magnetic_order_without_4f_moments": "none", "dimensions_of_bonding": 3, "is_polar": false, "nearest_neighbours_Å": {"Tm–O": 2.17, "Ba–O": 2.69}, "neighbours": {"Ba1": "12 O (3 at 2.69, 6 at 3.31 and 3 at 3.32 Å) [distorted BaO₁₂ cuboctahedron]", "Ba2": "9 O (3 at 2.75, 3 at 2.80 and 3 at 3.35 Å)", "Tm1": "6 O (3 at 2.17 and 3 at 2.36 Å) [TmO₆ trigonal prism]", "Tm2": "6 O (3 at 2.18 and 3 at 2.24 Å) [TmO₆ octahedron, angles 82 to 95°]", "O1": "2 Tm at 2.18 Å (164° apart) and 4 Ba (1 at 2.69, 2 at 2.75 and 1 at 3.32 Å)", "O2": "3 Tm (1 at 2.17, 1 at 2.24 and 1 at 2.36 Å) and 3 Ba (1 at 2.80, 1 at 3.31 and 1 at 3.35 Å)"}, "shortest_distances_of_other_pairs_Å": {"Tm–Tm": 3.11, "Ba–Tm": 3.4}, "lowest_mixture_of_other_formulas": [{"formula": "BaTm2O4", "space_group": "Pnma", "share_of_atoms": 0.875, "formation_energy_eV_per_atom": -3.683, "structure_is_from": "the Materials Project"}, {"formula": "BaO", "space_group": "Fm-3m", "share_of_atoms": 0.125, "formation_energy_eV_per_atom": -2.759, "structure_is_from": "the Materials Project"}], "energy_above_that_mixture_meV_per_atom": 4}, "measured": ["The calculation began from the structure of COD 2002469 (Müller-Buschbaum and Scheikowski, Zeitschrift für anorganische und allgemeine Chemie, 1990, doi:10.1002/zaac.19905910121).", "Measured on Ba3Tm4O9 (R3): volume 16.51 Å³/atom (diffraction)."], "structure": {"cell": {"a": 6.012, "c": 24.972}, "sites": [["Ba", "3a", 0, 0, 0], ["Ba", "6c", 0, 0, 0.418], ["Tm", "6c", 0, 0, 0.1571], ["Tm", "6c", 0, 0, 0.2819], ["O", "9d", 0.5519, 0, 0], ["O", "18f", 0.0129, 0.4593, 0.4438]], "relaxed_in": "r²SCAN", "before_relaxation": {"source": "a measured one from the Crystallography Open Database", "space_group": "R3", "cell": {"a": 6.056, "c": 24.957}, "sites": [["Ba", "3a", 0, 0, 0], ["Ba", "3a", 0, 0, 0.1628], ["Ba", "3a", 0, 0, 0.5771], ["Tm", "3a", 0, 0, 0.3015], ["Tm", "3a", 0, 0, 0.4251], ["Tm", "3a", 0, 0, 0.7382], ["Tm", "3a", 0, 0, 0.8658], ["O", "9b", 0.0017, 0.5623, 0.5813], ["O", "9b", 0.01, 0.417, 0.028], ["O", "9b", 0.1027, 0.3453, 0.4703]]}}, "notes_on_the_results": {"notes": ["DFT reaches this structure both by itself and after a learned potential has taken the relaxation's first steps. No distortion of lower symmetry was looked for, except any that an order of spins or orbitals brings, so the crystal may be unstable against one.", "The crystal's relaxation began in space group R3 with 16 atoms in the primitive cell, and ended within 0.03 Å of the higher symmetry of space group R32.", "Through its 12 O, Ba1 shares faces with 6 Ba and 8 Tm, and corners with 6 Ba and 6 Tm. Through its 9 O, Ba2 shares faces with 3 Ba and 4 Tm, edges with 6 Tm, and corners with 9 Ba. Through its 6 O, Tm1 shares faces with 1 Ba and 1 Tm, edges with 6 Ba and 3 Tm, and corners with 3 Ba and 3 Tm (Tm–O–Tm 163°). Through its 6 O, Tm2 shares faces with 7 Ba and 1 Tm, and corners with 6 Tm (Tm–O–Tm 163 to 164°).", "The crystal lies 10 meV per atom above another structure of this formula, one from our own calculations in space group R3. That structure has a formation energy of −3.574 eV per atom and 16.3 Å³ per atom, and is listed with 16 atoms in its primitive cell. On its own mesh of k-points, that structure's gap is 4.2 eV in r²SCAN.", "No moments survive from a start with parallel spins.", "The band gap is direct, at Γ."]}, "run_times": {"relaxation_and_ground_state": ["The learned potential PET-OMat, first guess at the structure, which DFT may not use (16 atoms): 10 s on 4 vCPUs (AMD EPYC).", "Our DFT code, r²SCAN single point, 2 runs (16 atoms, 49 k-points, spin-polarised): 21 to 23 s each on 4 vCPUs (AMD EPYC).", "Our DFT code, r²SCAN relaxation, 2 runs (16 atoms): 10 s (196 k-points, 2 steps) and 16 s (49 k-points, 9 steps) on 16 vCPUs (AMD EPYC).", "Our DFT code, r²SCAN relaxation (16 atoms, 25 k-points, 6 steps): 18 s on 4 vCPUs (AMD EPYC).", "Our DFT code, r²SCAN single point with band energies (16 atoms, 49 k-points, bands at 50 k-points): 12 s on 16 vCPUs (AMD EPYC).", "Our DFT code, r²SCAN single point with band energies (16 atoms, 49 k-points, bands at 3 k-points): 15 s on 4 vCPUs (AMD EPYC).", "Together these used 16 vCPU-minutes."]}}